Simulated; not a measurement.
{"formula": "RbAgCeF6", "space_group": "P312", "property": "refractive index and optical absorption", "method": {"name": "r²SCAN by independent particles, moved to HSE06's gap, without excitons, local fields, phonons or spin–orbit coupling", "program": "dft", "known_error": "In our tests on 54 crystals with direct gaps over 1.2 eV, it missed the refractive index measured below the gap by 3% on average, while Abbe numbers were about a quarter too high, and absorption near the edge was often only half the measured."}, "notes": ["The onsets share the error of HSE06's gap. In our three tests on gaps that end in an empty f level, HSE06 without spin–orbit coupling lay 0 to 1.1 eV above the measured optical gap.", "Coordinates of k are in the reciprocal axes of the conventional cell.", "The remaining notes are on the crystal's structure and ground state.", "r²SCAN puts Cu's and Ag's filled d levels too high, so such a compound's gap is typically 1 to 2 eV too narrow, and can close."], "caution": "Some of these results are doubtful; see the notes after them.", "values": {"refractive_index_at_long_wavelengths": 1.5, "electronic_permittivity": 2.24, "refractive_index_at_589_nm": 1.53, "refractive_index_at_589_nm_by_polarisation": {"across c": 1.56, "along c": 1.47}, "birefringence_at_long_wavelengths": 0.063, "birefringence_at_589_nm": 0.09, "abbe_number": 15, "onset_of_direct_absorption_at_1_per_μm_eV": 3.25, "onset_above_band_gap_eV": 0.21, "onset_of_direct_absorption_at_10_per_μm_eV": 3.28, "direct_absorption_at_589_nm_per_μm": 0, "efficiency_of_an_ideal_solar_cell_0.5_μm_thick_by_direct_absorption_percent": 1.7}, "structure": {"cell": {"a": 6.191, "c": 5.795}, "sites": [["Rb", "1a", 0, 0, 0], ["Ag", "1d", "1/3", "2/3", 0.5], ["Ce", "1f", "2/3", "1/3", 0.5], ["F", "6l", 0.3818, 0.0345, 0.7077]], "relaxed_in": "r²SCAN", "starting_structure": "a calculated one from the Alexandria database"}, "ground_state": {"method": "r²SCAN", "program": "dft", "energy_above_hull_meV_per_atom": 83, "magnetic_order": "none"}, "notes_on_the_results": {"notes": ["Every transition is moved up by 1.86 eV, which makes the least direct gap 3.04 eV, as in HSE06. That is also its band gap, to within 0.02 eV.", "The transition across r²SCAN's least direct gap, at a point near k = (0.33, 0.33, 0.17), is forbidden or nearly so: its Kane energy 2|p|²/m is under 0.01 eV. No transition at that point up to 3.0 eV higher has a mean Kane energy of 1 eV.", "The polarisations' onsets lie close together: their spread, from where one reaches 1 per μm to where all do, is 0.05 eV.", "Up to 10 eV, the mean ε₂, smoothed by 0.1 eV, has 6 peaks, of which the lowest in energy and the most prominent are 1.3 at 3.3 eV, 0.48 at 4.4 eV, 2.1 at 7.2 eV and 2.7 at 8.1 eV.", "Sunlight (AM1.5G) offers 1.7 mA/cm² above the band gap of 3.03 eV, of which a film 500 nm thick on a mirror, with no reflection at its front, absorbs 0.7. With only the radiative loss of a perfect absorber with that gap, a film's efficiency would be 1.7%. That is as uncertain as the absorption near the edge.", "The shift exceeds the gap that it corrects, so the strength of the absorption near the edge is uncertain. r²SCAN misplaces the f levels of Ce, so the transitions from or to them are unreliable.", "Spin–orbit coupling, which is left out, narrows the least direct gap by 0.17 eV, and may move the onsets by as much.", "The remaining notes are on the crystal's structure and ground state.", "The crystal's relaxation began in space group C2 with 9 atoms in the primitive cell, and ended within 0.03 Å of the higher symmetry of space group P312."]}, "run_times": {"this_property": ["HSE06 single point with band energies (9 atoms, 90 k-points, bands at 6 k-points): 2.7 min on 16 vCPUs (Intel Xeon).", "r²SCAN single point with independent-particle optics (9 atoms, 96 k-points, 48-point k-mesh for the optics, 90 bands, k·p interpolation between the k-points): 76 s on 4 vCPUs (Intel Xeon).", "r²SCAN single point with independent-particle optics (9 atoms, 96 k-points, 1 k-point for the optics, 26 empty bands): 50 s on 4 vCPUs (Intel Xeon).", "Together these used 51 vCPU-minutes."]}}